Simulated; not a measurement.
{"film": "amorphous In–W oxide (In:W = 14:1)", "defect": "one added H", "series": "Added H atoms in amorphous In–W oxide (In:W = 14:1), from site to site", "method": "Plane-wave PAW DFT in our DFT code, at the one k-point (¼, ¼, ¼) and at the film's own fixed lattice. r²SCAN found the structures, with the middle of a smooth cutoff at 330 eV in the searches and then at 540 eV. HSE06, DD-PBE0 and HISS are single points at those structures, at 510 eV. DD-PBE0 has 1/ε∞ = 0.24 of exact exchange, by the film's calculated ε∞, and HISS is a double range-separated hybrid. An even number of electrons was relaxed without spin, and then tested for a lower magnetic state in r²SCAN, but in the hybrids' single points only at saddles with a narrow gap, and where W has about a fifth or more of r²SCAN's highest filled level. \"HSE06, relaxed\" is no single point, but has each structure converged again in HSE06. At each charge DFT relaxed starting structures about the site, and for a full shell that stayed there a learned potential proposed more. The lowest form at the site was taken, which needn't be the lowest in the cell. Where hops were searched, it then settled, step by step, into any lower minimum that it reaches with its electrons kept, either over less than 0.2 eV or, if that minimum is no hop away, by a way no higher than its lowest hop. Values are for the settled form unless they say otherwise. No search was made for single electrons on one or two W ions, which r²SCAN may not hold. H was searched throughout one sphere, of radius 3.5 Å about an O, so its forms lie at different places. At +1 it's a hydroxyl. At −1 it was searched as H⁻ on metal, and separately as a hydroxyl beside two electrons that metals trap within 4.2 Å of the H, and a level takes the lower of those in each method unless it says otherwise. That second search mostly began by drawing two metals together as the O between them made way, or by making room for a lone pair on any Sn, Sb or Ge. It had no learned potential, hops or settling, so how fast its form arises is unknown, and charge 0 wasn't started from it. A hop moves an O or H by over 1.5 Å to another site, or changes what an H is bonded to. It keeps any trapped electrons at every minimum and saddle on its way, and in r²SCAN has a barrier back of at least 0.15 eV. Its barrier is r²SCAN's highest saddle over the start, with no zero-point energy or correction for images. Where it has several, those within 0.1 eV of that one were tested too, and some lower ones, as where its prefactor is large. Its rate adds the waiting time over any of them that lengthens the wait by a quarter or more in some method. An untested one may still be the slowest. A rate is along that one way, and counts no time in any minimum but the start. A hop's end may fall further. A single hop may be undone, so these aren't the activation energies of diffusion. Climbing-image nudged elastic bands (NEBs) ran towards the likeliest neighbouring minima. A saddle was sought at each hump, and any that converged was relaxed down both sides, until saddles, or NEBs with no hump, joined the two ends, or a few rounds had run. The lowest hops found are given, with each sort of end in turn. Rates are from harmonic transition-state theory with quantum modes and no thermal expansion, times Skodje and Truhlar's tunnelling factor for a parabolic barrier. A prefactor is one saddle's rate divided by exp(−barrier/kT), so it includes the zero-point energy, which the barrier leaves out. Every method's rate has r²SCAN's prefactor, in which any other mode within 15 cm⁻¹ of zero counts as 15. The modes are the whole cell's, at the lower cutoff. Structures and charges are r²SCAN's. A metal counts as bonded to O and to H within 2.65 and 2.45 Å for In and 2.55 and 2.25 Å for W. A bond to O is broken or made if it passes that by 0.15 Å on both sides. Coordinates are in Å from the O, the vacant site, the H or the middle of two H.", "film's_making": "The film is modelled by 6 cubic and periodic cells of 156 atoms, with no surface and no hydrogen of their own. They're fully oxidised (In at +3, W at +6), so no cation dopes them, and they have no carriers. A learned potential cooled each from a melt, at 30 K/ps from 1,900 to 700 K, at no pressure. Its cations began mixed at random, and cells so small can't show whether they would separate. 1 more of this film's cells was dropped for beginning to crystallise. r²SCAN relaxed the cells to zero pressure, though a cube keeps a shear stress, mostly of 1 to 2 GPa, and aged them: it put a vacancy (neutral, and +2) or a proton at each O, or a hydride beside each metal atom, relaxed, undid that and relaxed again, and kept forms that were over 0.04 eV lower with no O–O or metal–metal bond. A wider search can still find lower ones. A sputtered or ALD film isn't made so, and its structure may differ.", "known_errors": "A random sample of defects was repeated, across some tens of amorphous oxides of In or Sn with various other cations. At the same structures, 55 r²SCAN barriers differed in VASP by 0.04 eV (root mean square; 5% of their mean). Against the RPA at the same structures, 227 barriers differed by 14% of their mean in r²SCAN, 8% in HSE06, 7% in DD-PBE0 and 18% in HISS (root mean squares). On average r²SCAN's were 7% lower, and HISS's 7% higher. The following tests are of the same methods in amorphous In–Ga–Zn oxides, and not in this film. At 34 sites r²SCAN's search was repeated with twice the effort and another seed. Of their 50 lowest barriers, 37 stayed within 0.05 eV. The rest moved by a median of 24%, and three several-fold, mostly as the defect began in another form. At the full cutoff and with opposite finite differences, 12 hops' r²SCAN prefactors moved by 0.08 of a decade (root mean square; 20%), but the harmonic approximation itself wasn't tested. Converged again in cells eight times as large, in r²SCAN at the lower cutoff, 61 barriers moved by 0.10 eV (root mean square; 12% of their mean), and most where the defect rearranges the film widely. Nine more had saddles whose filled level lay over r²SCAN's conduction edge or within 0.3 eV of it, and at least four of those ionised. Even with their electrons kept at the defect, the nine fell by 25% on average (17% in HSE06 at those structures), and two by over 75%. ", "lab_check": "Nothing that this method gives for defects in this film has been checked against measurements. Against six measured amorphous oxides with Sn or Mg, HSE06's gaps were on average 31% too narrow, and HISS's and DD-PBE0's 12 and 15% off (root mean squares). What follows is of the same method in oxides of In, Ga and Zn alone. We found no measurement of single hops in a film, or of H⁻'s, so only H⁺'s long-range diffusion was tested. For H⁺ in crystalline In₂O₃, HSE06's diffusivity at 450 °C was 6 times the measured one, within our bar of 30 times, but its activation energy was 44% (0.21 eV) too high, which misses our bar of 25%. In amorphous InGaZnO₄, HSE06's diffusivity (a geometric mean of eight cells) was off from four measured ones by a factor of 12 (from the logarithms' root mean square), within the bar of 30, being about 12 times too low at 100 °C and 19 times too high at 400. Its activation energy was 54% (0.44 eV) over the slope through those four, which misses the bar of 25%, and the other methods' were 46 to 68% over. The search was widened after the first comparison, in which HSE06 had a factor of 14 and 61%. The four are from one study, by way of a later paper's figure, of films rich in H whose ratio we took to be 1:1:1, and don't lie on one line: deuterium's slope up to 200 °C is 0.89 eV, and H's from 300 °C is 1.29. In crystalline ZnO, where we set no bar as measured slopes disagree, HSE06's diffusivity at 300 °C was about 85 times two measured ones, which traps may lower. Models of films' anneals and transistors' drift that were built on like calculations have missed their tests against measurements.", "cell": {"atoms": "In56 W4 O96", "side_Å": 12.72, "film's_density_g/cm³": 7.04}, "site": "cell 2, site 130, an O that was chosen at random, apart from its cell's others", "charges": [{"charge": "+1", "start": {"hydrogen_is": "a hydroxyl", "hydrogen": [{"nearest_O_Å": 0.997, "next_O_Å": 1.62, "between_those_O_Å": 2.61, "nearest_O's_metals": "In at 2.23 Å (6 O), In at 2.23 Å (7 O), In at 2.37 Å (6 O)", "Bader_charge_e": 0.61}]}, "search": "15 relaxations at neighbouring places, 31 NEBs and 41 saddles", "hops": [{"hop": "the proton moves to another O", "saddles_on_the_way": 1, "H_moves_Å": [2.53], "film's_change": {"furthest_move": "In by 0.98 Å", "move_over_0.5_Å": "1 In and 2 O", "bonds_broken": "4 In–O", "bonds_made": "5 In–O"}, "saddle": {"its_unstable_mode_moves_most": "H", "hydrogen": [{"nearest_O_Å": 1.216, "next_O_Å": 1.22, "between_those_O_Å": 2.44, "nearest_O's_metals": "In at 2.13 Å (6 O), In at 2.19 Å (6 O), In at 2.20 Å (5 O)", "Bader_charge_e": 0.59}], "atoms_within_3.5_Å_of_the_moving_H_xyz": "H 0.00 0.00 0.00; O -0.98 0.72 -0.01; O 1.01 -0.69 0.08; In -0.46 0.44 2.10; In 1.02 -0.13 -2.03; O -0.88 -1.37 -1.84; O -1.29 -1.36 1.60; In -2.41 -0.94 -0.14; O 0.66 2.16 -1.64; O 1.54 1.04 2.29; In -0.83 2.83 -0.23; In 2.93 0.16 0.83; In 1.53 -2.81 0.71; O 3.10 -0.35 -1.50", "imaginary_wavenumber_cm⁻¹": 955}, "end": {"hydrogen_is": "a hydroxyl", "hydrogen": [{"nearest_O_Å": 0.967, "next_O_Å": 2.07, "between_those_O_Å": 2.7, "nearest_O's_metals": "In at 2.21 Å (6 O), In at 2.26 Å (6 O), In at 2.27 Å (6 O)", "Bader_charge_e": 0.56}]}, "end_over_the_start_eV": {"r²SCAN": 0.24, "HSE06": 0.32, "DD-PBE0": 0.31, "HISS": 0.34, "HSE06, relaxed": 0.31}, "barrier_eV": {"r²SCAN": 0.79, "HSE06": 0.8, "DD-PBE0": 0.8, "HISS": 0.84, "HSE06, relaxed": 0.79}, "barrier's_range_across_methods": {"eV": 0.05, "percent_of_their_mean": 6}, "zero-point_change_eV": -0.11, "rates": {"100 °C": {"prefactor_THz": 570.0, "log10_of_the_rate_per_second": {"r²SCAN": 4.1, "HSE06": 4.0, "DD-PBE0": 3.9, "HISS": 3.4, "HSE06, relaxed": 4.1}, "range_in_decades": 0.6, "H's_rate_over_D's": 4.5}, "250 °C": {"prefactor_THz": 170.0, "log10_of_the_rate_per_second": {"r²SCAN": 6.6, "HSE06": 6.6, "DD-PBE0": 6.5, "HISS": 6.2, "HSE06, relaxed": 6.6}, "range_in_decades": 0.5, "H's_rate_over_D's": 2.8}, "400 °C": {"prefactor_THz": 98.0, "log10_of_the_rate_per_second": {"r²SCAN": 8.1, "HSE06": 8.0, "DD-PBE0": 8.0, "HISS": 7.7, "HSE06, relaxed": 8.1}, "range_in_decades": 0.4, "H's_rate_over_D's": 2.2}}}, {"hop": "the proton moves to another O", "saddles_on_the_way": 2, "at_the_highest": "a rearrangement on the way", "H_moves_Å": [2.93], "film's_change": {"furthest_move": "O by 0.55 Å", "move_over_0.5_Å": "5 O and 1 In", "bonds_broken": "2 In–O", "bonds_made": "4 In–O"}, "saddle": {"its_unstable_mode_moves_most": "H", "hydrogen": [{"nearest_O_Å": 0.976, "next_O_Å": 1.89, "between_those_O_Å": 2.83, "nearest_O's_metals": "In at 2.20 Å (7 O), In at 2.22 Å (6 O), In at 2.64 Å (6 O)", "Bader_charge_e": 0.55}], "atoms_within_3.5_Å_of_the_moving_H_xyz": "H 0.00 0.00 0.00; O -0.40 0.71 0.53; O 0.33 -1.70 -0.75; In 0.34 -1.70 1.42; O 1.45 1.33 -1.09; In -0.75 1.64 -1.44; In 1.46 1.68 1.27; O 1.89 -0.37 1.83; In 1.79 -0.47 -2.21; O -2.48 0.25 -1.46; O -0.20 -0.14 -2.91; In -1.45 -1.66 -1.93; O -0.61 -0.52 3.11; O -2.84 0.23 1.90", "imaginary_wavenumber_cm⁻¹": 72}, "end": {"hydrogen_is": "a hydroxyl", "hydrogen": [{"nearest_O_Å": 0.98, "next_O_Å": 1.73, "between_those_O_Å": 2.55, "nearest_O's_metals": "In at 2.18 Å (5 O), In at 2.18 Å (6 O), In at 2.30 Å (6 O)", "Bader_charge_e": 0.58}]}, "end_over_the_start_eV": {"r²SCAN": 0.49, "HSE06": 0.53, "DD-PBE0": 0.53, "HISS": 0.58, "HSE06, relaxed": 0.49}, "barrier_eV": {"r²SCAN": 0.91, "HSE06": 0.99, "DD-PBE0": 0.98, "HISS": 1.11, "HSE06, relaxed": 0.96}, "barrier's_range_across_methods": {"eV": 0.2, "percent_of_their_mean": 20}, "zero-point_change_eV": -0.03, "rates": {"100 °C": {"prefactor_THz": 37.0, "log10_of_the_rate_per_second": {"r²SCAN": 1.3, "HSE06": 0.2, "DD-PBE0": 0.3, "HISS": -1.4, "HSE06, relaxed": 0.6}, "range_in_decades": 2.7, "H's_rate_over_D's": 0.9}, "250 °C": {"prefactor_THz": 38.0, "log10_of_the_rate_per_second": {"r²SCAN": 4.8, "HSE06": 4.1, "DD-PBE0": 4.1, "HISS": 2.9, "HSE06, relaxed": 4.3}, "range_in_decades": 1.9, "H's_rate_over_D's": 0.9}, "400 °C": {"prefactor_THz": 39.0, "log10_of_the_rate_per_second": {"r²SCAN": 6.8, "HSE06": 6.2, "DD-PBE0": 6.2, "HISS": 5.3, "HSE06, relaxed": 6.4}, "range_in_decades": 1.5, "H's_rate_over_D's": 0.9}}}, {"hop": "the proton moves to another O", "saddles_on_the_way": 2, "H_moves_Å": [3.19], "film's_change": {"furthest_move": "In by 0.50 Å", "bonds_made": "1 In–O"}, "saddle": {"its_unstable_mode_moves_most": "H", "hydrogen": [{"nearest_O_Å": 0.983, "next_O_Å": 1.95, "between_those_O_Å": 2.84, "nearest_O's_metals": "W at 1.97 Å (5 O), In at 2.46 Å (6 O), In at 2.61 Å (6 O)", "Bader_charge_e": 0.6}], "atoms_within_3.5_Å_of_the_moving_H_xyz": "H 0.00 0.00 0.00; O 0.69 -0.70 -0.09; O -0.78 1.49 0.98; O -1.54 -0.02 -1.47; W -0.14 -2.24 0.82; In -0.61 1.84 -1.39; O -0.49 -1.34 2.29; In 1.28 1.99 1.40; O -1.77 -2.19 0.04; O 1.32 2.38 -0.78; O 0.81 0.52 -2.75; In 1.33 -1.55 -2.31; In -3.11 -0.27 -0.18; O 1.83 -2.62 0.79; O 3.03 0.95 0.96; In -1.67 0.89 2.80; In 3.16 -1.01 0.69", "imaginary_wavenumber_cm⁻¹": 236}, "end": {"hydrogen_is": "a hydroxyl", "hydrogen": [{"nearest_O_Å": 0.973, "next_O_Å": 1.96, "between_those_O_Å": 2.84, "nearest_O's_metals": "In at 2.19 Å (6 O), In at 2.21 Å (4 O)", "Bader_charge_e": 0.58}]}, "end_over_the_start_eV": {"r²SCAN": 0.52, "HSE06": 0.49, "DD-PBE0": 0.49, "HISS": 0.46, "HSE06, relaxed": 0.49}, "barrier_eV": {"r²SCAN": 1.0, "HSE06": 1.09, "DD-PBE0": 1.08, "HISS": 1.21, "HSE06, relaxed": 1.09}, "barrier's_range_across_methods": {"eV": 0.21, "percent_of_their_mean": 19}, "zero-point_change_eV": -0.05, "rates": {"100 °C": {"prefactor_THz": 52.0, "log10_of_the_rate_per_second": {"r²SCAN": 0.2, "HSE06": -1.0, "DD-PBE0": -0.9, "HISS": -2.6, "HSE06, relaxed": -1.0}, "range_in_decades": 2.8, "H's_rate_over_D's": 1.2}, "250 °C": {"prefactor_THz": 44.0, "log10_of_the_rate_per_second": {"r²SCAN": 4.0, "HSE06": 3.1, "DD-PBE0": 3.2, "HISS": 2.0, "HSE06, relaxed": 3.1}, "range_in_decades": 2.0, "H's_rate_over_D's": 1.2}, "400 °C": {"prefactor_THz": 42.0, "log10_of_the_rate_per_second": {"r²SCAN": 6.1, "HSE06": 5.4, "DD-PBE0": 5.5, "HISS": 4.6, "HSE06, relaxed": 5.4}, "range_in_decades": 1.5, "H's_rate_over_D's": 1.1}}}]}, {"charge": "−1", "start": {"hydrogen_is": "H on metal", "hydrogen": [{"nearest_O_Å": 2.378, "its_metals": "In at 1.83 Å (5 O), In at 1.83 Å (5 O), In at 2.38 Å (6 O)", "Bader_charge_e": -0.44}]}, "search": "22 relaxations at neighbouring places, 12 NEBs and 19 saddles", "ionising": "It can give electrons to the conduction band, as it becomes a hydroxyl. In r²SCAN the lowest such way found has its top 0.86 eV over the start. That is only an upper bound, and has no rate, since the band lies well over its true edge at this k-point. That way is lower than any hop that was found at this charge, so in r²SCAN it would probably ionise first.", "hops": [{"hop": "H moves among the metals", "saddles_on_the_way": 2, "at_the_highest": "a rearrangement on the way", "H_moves_Å": [2.77], "film's_change": {"furthest_move": "O by 1.84 Å", "move_over_0.5_Å": "4 O", "bonds_broken": "4 In–O", "bonds_made": "4 In–O"}, "saddle": {"its_unstable_mode_moves_most": "H", "hydrogen": [{"nearest_O_Å": 2.203, "its_metals": "In at 1.92 Å (5 O), In at 2.40 Å (6 O), In at 2.43 Å (6 O)", "Bader_charge_e": -0.43}], "atoms_within_3.5_Å_of_the_moving_H_xyz": "H 0.00 0.00 0.00; In -0.66 -1.80 -0.07; O 1.83 -0.26 1.20; O -1.64 -0.61 -1.61; In 2.06 -0.66 -1.04; In 0.59 1.98 1.28; In -1.40 1.76 -1.29; O -1.00 -1.52 1.97; O 0.51 2.52 -0.76; O -1.77 1.81 0.90; O 0.92 0.26 -2.59; O 0.77 -2.30 -1.58; In 0.76 -0.86 2.90; In -2.26 0.14 2.24; O -0.19 1.05 3.05; In -0.29 -1.42 -3.18", "imaginary_wavenumber_cm⁻¹": 113}, "end": {"hydrogen_is": "H on metal", "hydrogen": [{"nearest_O_Å": 2.323, "its_metals": "In at 1.79 Å (5 O), In at 2.29 Å (7 O)", "Bader_charge_e": -0.4}]}, "end_over_the_start_eV": {"r²SCAN": 0.66, "HSE06": 0.67, "DD-PBE0": 0.67, "HISS": 0.75, "HSE06, relaxed": 0.69}, "barrier_eV": {"r²SCAN": 0.93, "HSE06": 0.99, "DD-PBE0": 0.98, "HISS": 1.16, "HSE06, relaxed": 1.01}, "barrier's_range_across_methods": {"eV": 0.23, "percent_of_their_mean": 23}, "zero-point_change_eV": -0.08, "other_saddles_that_slow_it": [{"over_r²SCAN's_highest_eV": {"r²SCAN": -0.1, "HSE06": -0.17, "DD-PBE0": -0.17, "HISS": -0.32}, "imaginary_wavenumber_cm⁻¹": 78, "zero-point_change_eV": -0.02, "prefactor_THz": {"100 °C": 22.0, "250 °C": 22.0, "400 °C": 22.0}}], "rates": {"100 °C": {"prefactor_THz": 190.0, "log10_of_the_rate_per_second": {"r²SCAN": 1.5, "HSE06": 0.9, "DD-PBE0": 1.0, "HISS": -1.4, "HSE06, relaxed": 0.6}, "range_in_decades": 2.9, "H's_rate_over_D's": 1.4}, "250 °C": {"prefactor_THz": 120.0, "log10_of_the_rate_per_second": {"r²SCAN": 4.9, "HSE06": 4.5, "DD-PBE0": 4.6, "HISS": 2.9, "HSE06, relaxed": 4.3}, "range_in_decades": 2.0, "H's_rate_over_D's": 1.2}, "400 °C": {"prefactor_THz": 98.0, "log10_of_the_rate_per_second": {"r²SCAN": 6.7, "HSE06": 6.5, "DD-PBE0": 6.5, "HISS": 5.3, "HSE06, relaxed": 6.3}, "range_in_decades": 1.5, "H's_rate_over_D's": 1.2}}, "notes": ["Its rates, and H's over D's (in r²SCAN), count the other saddle given too, while the barrier and the prefactor beside them are those of r²SCAN's highest alone. A height over it is from single points at both saddles, as the search left them, with spin tested only at a narrow gap. Relaxed HSE06 takes HSE06's."]}, {"hop": "H moves among the metals", "saddles_on_the_way": 2, "H_moves_Å": [1.88], "film's_change": {"furthest_move": "O by 1.79 Å", "move_over_0.5_Å": "3 O", "bonds_broken": "4 In–O", "bonds_made": "4 In–O"}, "saddle": {"its_unstable_mode_moves_most": "H", "hydrogen": [{"nearest_O_Å": 2.108, "its_metals": "In at 1.76 Å (5 O), In at 2.21 Å (6 O)", "Bader_charge_e": -0.41}], "atoms_within_3.5_Å_of_the_moving_H_xyz": "H 0.00 0.00 0.00; In -1.65 -0.29 -0.53; O 0.58 1.96 0.51; In 0.98 1.10 -1.64; O 2.11 -0.72 -0.79; O 1.01 -1.13 1.84; W 1.33 -1.99 0.33; O -0.22 -0.61 -2.34; O -0.31 -2.38 -0.39; O -2.07 0.48 1.39; In -0.28 1.14 2.26; O -2.55 1.18 -1.84", "imaginary_wavenumber_cm⁻¹": 185}, "end": {"hydrogen_is": "H on metal", "hydrogen": [{"nearest_O_Å": 2.134, "its_metals": "W at 1.77 Å (5 O), In at 1.97 Å (5 O)", "Bader_charge_e": -0.41}]}, "end_over_the_start_eV": {"r²SCAN": 0.72, "HSE06": 0.75, "DD-PBE0": 0.75, "HISS": 0.84, "HSE06, relaxed": 0.77}, "barrier_eV": {"r²SCAN": 1.05, "HSE06": 1.03, "DD-PBE0": 1.03, "HISS": 1.13, "HSE06, relaxed": 1.05}, "barrier's_range_across_methods": {"eV": 0.1, "percent_of_their_mean": 9}, "zero-point_change_eV": -0.02, "rates": {"100 °C": {"prefactor_THz": 14.0, "log10_of_the_rate_per_second": {"r²SCAN": -1.0, "HSE06": -0.8, "DD-PBE0": -0.8, "HISS": -2.2, "HSE06, relaxed": -1.0}, "range_in_decades": 1.3, "H's_rate_over_D's": 1.1}, "250 °C": {"prefactor_THz": 13.0, "log10_of_the_rate_per_second": {"r²SCAN": 3.0, "HSE06": 3.2, "DD-PBE0": 3.2, "HISS": 2.2, "HSE06, relaxed": 3.0}, "range_in_decades": 1.0, "H's_rate_over_D's": 1.1}, "400 °C": {"prefactor_THz": 13.0, "log10_of_the_rate_per_second": {"r²SCAN": 5.3, "HSE06": 5.4, "DD-PBE0": 5.4, "HISS": 4.6, "HSE06, relaxed": 5.3}, "range_in_decades": 0.7, "H's_rate_over_D's": 1.1}}}]}], "note_on_the_runs": "A run of rough relaxations has up to four, with the time of all and the steps of the longest.", "run_times": ["rough r²SCAN relaxations of a search, in our DFT code, 10 runs (157 atoms): 271 to 1,505 s each on 4 vCPUs (AMD EPYC, Intel Xeon).", "rough r²SCAN bands, with their saddles and descents, in our DFT code, 43 runs (157 atoms): 439 to 5,201 s each on 4 vCPUs (AMD EPYC, Intel Xeon).", "r²SCAN saddle search and single point, in our DFT code, 6 runs (157 atoms): 361 to 676 s each on 8 vCPUs (AMD EPYC, Intel Xeon).", "single points in HSE06, DD-PBE0, HISS, with the search for lower states, in our DFT code, 10 runs (157 atoms): 42 to 64 s each on one H100.", "HSE06 saddle search and single point, in our DFT code, 5 runs (157 atoms): 31 to 40 s each on one H100.", "r²SCAN relaxation and single point, in our DFT code, 5 runs (157 atoms): 267 to 1,117 s each on 8 vCPUs (AMD EPYC, Intel Xeon).", "HSE06 relaxation and single point, in our DFT code, 5 runs (157 atoms): 23 to 28 s each on one H100.", "the whole cell's rough r²SCAN force constants, by finite differences, in our DFT code, 8 runs (157 atoms): 151 to 188 s each on one H100.", "single points in r²SCAN, HSE06, DD-PBE0, HISS, with the search for lower states, in our DFT code, 2 runs (157 atoms): 53 to 54 s each on one H100."]}